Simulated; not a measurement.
{"formula": "La3Pd2Si2N3", "space_group": "I4/mmm", "property": "orbital make-up of the electronic states", "method": {"name": "r²SCAN, with Löwdin's projections of the states", "program": "our DFT code", "known_error": "In our tests on 61 crystals, our DFT code and VASP agreed within 0.05 eV on a centre and 1 point on a share nine times in ten, but another choice of orbitals often changes a share by 10 to 60% of itself, and typically moves a centre by 0.1 eV, or by 0.3 for an early metal's d and 0.7 for a metal's p."}, "notes": ["Our DFT code projects the states on free atoms' orbitals, made orthogonal by Löwdin's method, and our own script averages over energy, so counts and shares are approximate.", "A shell's centre is the mean energy of the middle 80% of its filled states, over all its element's atoms, and its marks are the means around their 10% and 90% points. Its count includes its share of the bonds, so a formally empty shell has one too.", "What a shell has below the lowest energy that is counted, as in the 2s bands of N, O and F, is left out, so its count can be short.", "Energies are from the Fermi level, and states are counted down to −12 eV. A shell may have gaps between its marks, so its centre is a mean and needn't be a level. Weight in a distant band can pull a mark far out, and the centre too.", "Densities of states are of both spins, and are converged to about 5%, except beside narrow peaks and in dips. Those at the Fermi level are averaged over about 0.1 eV, so beside a steep edge they take in its tail.", "The rest of the states lies in shells that aren't named, such as most elements' outer s, or in no orbital, as between the atoms. Most metals' empty p shells aren't projected on, so their neighbours' counts and shares take in part of that weight.", "The d shell of La is wide enough to take in part of the neighbours' states, so its weight in the filled states and at the Fermi level can be too high.", "The f shell of La is empty in the free atom, so its count is mixed in from other states, and its weight in the filled states and at the Fermi level depends much on the projection."], "values": {"filled_shells": {"La 5d": {"electrons_per_atom": 1.6, "centre_eV": -2.83, "lower_mark_eV": -5.7, "upper_mark_eV": -0.4}, "La 4f": {"electrons_per_atom": 0.2, "centre_eV": -2.42, "lower_mark_eV": -4.8, "upper_mark_eV": -0.3}, "Pd 4d": {"electrons_per_atom": 9.2, "centre_eV": -4.26, "lower_mark_eV": -6.3, "upper_mark_eV": -2.5}, "Si 3p": {"electrons_per_atom": 2.3, "centre_eV": -4.23, "lower_mark_eV": -7.0, "upper_mark_eV": -0.8}, "N 2p": {"electrons_per_atom": 4.0, "centre_eV": -3.37, "lower_mark_eV": -5.4, "upper_mark_eV": -1.9}}, "states_at_the_fermi_level_per_eV_per_atom": 0.39, "mean_states_per_eV_per_atom_in_ranges_from_the_fermi_level": {"−1.5 to 0 eV": 0.27, "−0.3 to 0 eV": 0.33, "0 to 0.3 eV": 0.38, "0 to 1.5 eV": 0.31}, "shares_at_the_fermi_level_percent": {"La 5d": 36, "Pd 4d": 22, "Si 3p": 20, "N 2p": 8, "La 4f": 6, "the rest": 8}, "states_at_the_fermi_level_per_eV_per_atom_of_its_element": {"La 5d": 0.46, "La 4f": 0.084, "Pd 4d": 0.43, "Si 3p": 0.39, "N 2p": 0.099}}, "structure": {"cell": {"a": 3.912, "c": 22.439}, "sites": [["La", "2a", 0, 0, 0], ["La", "4e", 0, 0, 0.3862], ["Pd", "4d", 0, 0.5, 0.25], ["Si", "4e", 0, 0, 0.1871], ["N", "2b", 0, 0, 0.5], ["N", "4e", 0, 0, 0.1097]], "relaxed_in": "r²SCAN", "starting_structure": "a calculated one from the Open Quantum Materials Database"}, "ground_state": {"method": "r²SCAN", "program": "our DFT code", "energy_above_hull_meV_per_atom": 4, "magnetic_order": "none"}, "notes_on_the_results": {"notes": ["Within 1.5 eV of the Fermi level the density of states, per eV and atom and averaged over about 0.1 eV, is highest (0.47) at the upper end of that range. Within 1.5 eV of the Fermi level it is lowest (0.19) at +0.65 eV."]}, "run_times": {"this_property": ["Our DFT code, r²SCAN single point with density of states (10 atoms, 9×9×9 k-mesh, 17×17×17 k-mesh for the density of states): 27 s on 16 vCPUs (AMD EPYC)."]}}